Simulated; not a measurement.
{"formula": "AgMg2InTe4", "space_group": "I-42m", "property": "point defect", "of": {"defect": "Fe on Mg's site"}, "method": {"name": "HSE06 supercell at one k-point, with the atoms held where r²SCAN+rVV10 left them after a search in PBEsol, and corrected for its size", "program": "VASP 6.6.1, with our DFT code for the band gap and the permittivities, and pydefect 0.10.1 for the correction", "known_error": "Twelve levels of V to Ni in five semiconductors, none an oxide or halide, lay 0.2 eV too near the valence band on average and up to 0.75."}, "notes": ["Charges from +2 to −2 were calculated, in a supercell of 48 atoms whose images lie 12.1 Å apart. There, at one mean-value k-point, away from Γ, VASP relaxed 25 defect structures with PBEsol, and then, with r²SCAN+rVV10, the best at each charge that the defect held. A relaxation stops, often at its first step in the second functional, once it is predicted to gain under 4 meV more in the first or 8 meV in the second, and that gain is counted. One that runs out of steps may have up to 50 meV left. The size correction (after Kumagai and Oba) uses a static permittivity of 8.8 to 9.1 by axis.", "Where Fe has a partly filled d or f shell, its levels are less sure, since its structures and spins come from semilocal functionals, and a hybrid too can misplace such a shell.", "An electron that might trap itself beside it wasn't sought. Only the nearest neighbours are listed, so longer bonds may be left out.", "The remaining notes are on the crystal's structure and ground state.", "r²SCAN+rVV10 puts Cu's and Ag's filled d levels too high, so such a compound's gap is typically 0.6 to 1.1 eV too narrow, and can close.", "With spin–orbit coupling a gap in r²SCAN+rVV10 is usually too narrow, so it needn't be nearer the real one than the gap without."], "caution": "Some of these results are doubtful; see the notes after them.", "structure": {"cell": {"a": 6.484, "c": 12.718}, "sites": [["Ag", "2a", 0, 0, 0], ["Mg", "4d", 0, 0.5, 0.25], ["In", "2b", 0, 0, 0.5], ["Te", "8i", 0.2496, 0.2496, 0.1259]], "relaxed_in": "r²SCAN+rVV10", "starting_structure": "a calculated one from the Alexandria database"}, "values": {"host_band_gap_eV": 2.06, "stable_charges": [1, 0], "transition_levels": [{"charges": "+1/0", "above_valence_band_eV": 0.03, "below_conduction_band_eV": 2.02}]}, "ground_state": {"method": "r²SCAN+rVV10", "program": "our DFT code", "energy_above_hull_meV_per_atom": 9, "magnetic_order": "none"}, "notes_on_the_results": {"notes": ["VASP then ran HSE06 on four of the defect's structures and on the perfect cell, with the atoms held. Those are the states that were stable in r²SCAN or might become so, with any other spin that lay lowest in PBEsol but that neither of the two could hold, and the hybrid hasn't tested any other charge. The valence-band top is the perfect cell's highest level, moved by r²SCAN's step from its k-point to the true top, and the gap of 2.1 eV is HSE06's by our DFT code. These values leave out spin–orbit coupling, which narrows the ground state's gap by 0.22 eV.", "As the Fermi level rises through the gap, the defect's charge goes from +1 to 0. (+1/0) lies 0.03 eV above the valence-band top and 2.02 eV below the conduction-band bottom. No negative state was found to be stable in the gap (though −1 misses by under 0.01 eV).", "Counting from the valence-band top, the study from r²SCAN+rVV10's energies, in the same gap, has (+1/0) at 0.55 eV; (0/−1) at 1.75 eV.", "At a charge of 0, with four unpaired electrons and 96% of the atoms' spin on one Fe, it has 4 Te at 2.65 Å, where Mg had 4 Te at 2.78 Å. At a charge of +1, with five unpaired electrons and 86% of the atoms' spin on one Fe, it has 4 Te at 2.62 Å, where Mg had 4 Te at 2.78 Å.", "In HSE06 some of the charge is in a band at a charge of +2, so that state is left out.", "The level (+1/0) lies so near the valence-band top that the charge +1 may not be stable."]}, "run_times": {"this_property": ["Our DFT code, r²SCAN single point, 2 runs (8 atoms): 8 s (32 k-points) and 9 s (147 k-points) on 4 vCPUs.", "Our DFT code, r²SCAN single point with band energies, 3 runs (8 atoms): from 5 s (32 k-points, bands at 3 k-points) to 9 s (32 k-points, bands at 39 k-points) on 4 vCPUs, summing to 22 s.", "Our DFT code, HSE06 single point with band energies (8 atoms, 32 k-points, bands at 1 k-point): 38 s on 16 vCPUs (AMD EPYC).", "Our DFT code, r²SCAN DFPT Γ-point phonons, permittivity and Born charges with their ground state (8 atoms, 75 k-points, 7×7×7 k-mesh for the density and further k-points of its own for the field's response): 67 s on 16 vCPUs (AMD EPYC).", "pydefect, finite-size charge corrections, 29 runs: 2 to 3 s each on 4 vCPUs, summing to 65 s.", "Its runs, timed or not, include those on the perfect crystal, and the semilocal search for the defect's structures."]}}